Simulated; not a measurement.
{"series": "Reduction of Cu(III) with n × ammonia, at a net charge of +3, to Cu(II), with no proton", "what_changes": "the number of ligands, n", "about": "These values are gathered from the members' own records, and the series may have further members that aren't given here. A pair of members is compared in the methods that have both. The methods disagree on it if two put it in opposite orders, each by more than any stated margin, and it's otherwise too close to tell if one is within that margin. Signs are counted likewise. A percentage is null where the mean size is within the margin. Agreement between methods doesn't show that they're right.", "quantities": [{"quantity": "standard potential against the hydrogen electrode, in V, with 12 outer waters", "methods_and_checks": ["Single points in def2-TZVPD and SMD water, with any CCSD(T) in a local approximation (DLPNO) and near its basis limit, on B3LYP-D4's structures and vibrations of the lowest forms that a learned potential proposed, at 25 °C. Any CCSD(T) has ωB97M-V's outer waters. All methods share their arrangements, which scatter by about 6 kJ/mol a solute, so small differences between members may be chance. Against 76 potentials that were measured, or follow from measured constants, ωB97M-V's values with 12 outer waters were 0.20 V off on average (34% of their mean size), with a mean error of +0.12. The other methods' average misses were: PBE0-D3(BJ) 0.19, r²SCAN-D4 0.31, CCSD(T) 0.08 (on 12). Between like-charged cases that differ only in the ion or the ligand, the 104 changes were off by 35% of their measured mean size, and 96% of the 83 of 0.2 V or more had the right sign. Within one oxidation state, the 46 changes were off by 14% of their measured mean size, and 100% of the 35 of 0.2 V or more had the right sign. The check of ωB97M-V, whose marks were 0.3 V, 50% and 85%, was passed."], "members": [{"member": "n = 1", "note": "[Cu(NH₃)(H₂O)₅]³⁺ + e⁻ ⇌ [Cu(NH₃)(H₂O)₄]²⁺ + H₂O. Its record lists a doubt.", "ωB97M-V": 2.84, "PBE0-D3(BJ)": 2.74, "r²SCAN-D4": 1.9}, {"member": "n = 2", "note": "[Cu(NH₃)₂(H₂O)₄]³⁺ + e⁻ ⇌ [Cu(NH₃)₂(H₂O)₄]²⁺.", "ωB97M-V": 2.58, "PBE0-D3(BJ)": 2.46, "r²SCAN-D4": 1.73}, {"member": "n = 3", "note": "[Cu(NH₃)₃(H₂O)₃]³⁺ + e⁻ ⇌ [Cu(NH₃)₃(H₂O)₂]²⁺ + H₂O.", "ωB97M-V": 2.39, "PBE0-D3(BJ)": 2.37, "r²SCAN-D4": 1.74}, {"member": "n = 4", "note": "[Cu(NH₃)₄(H₂O)]³⁺ + e⁻ ⇌ [Cu(NH₃)₄(H₂O)]²⁺.", "ωB97M-V": 2.11, "PBE0-D3(BJ)": 1.89, "r²SCAN-D4": 1.4}, {"member": "n = 5", "note": "[Cu(NH₃)₅(H₂O)]³⁺ + e⁻ ⇌ [Cu(NH₃)₅]²⁺ + H₂O.", "ωB97M-V": 2.08, "PBE0-D3(BJ)": 1.98, "r²SCAN-D4": 1.33}], "agreement": {"margin": 0.05, "all methods": {"on_each_member's_sign": {"agree": 5, "disagree": 0}, "on_each_pair's_order": {"agree": 8, "disagree": 1, "too_close_to_tell": 1}}, "PBE0-D3(BJ) against ωB97M-V": {"on_each_member's_sign": {"agree": 5, "disagree": 0}, "on_each_pair's_order": {"agree": 9, "disagree": 0, "too_close_to_tell": 1}, "mean_difference": -0.112, "mean_absolute_difference_as_percent_of_the_mean_size": 4.7, "mean_absolute_difference_in_changes_between_members_as_percent_of_their_mean_size": 21.1}, "r²SCAN-D4 against ωB97M-V": {"on_each_member's_sign": {"agree": 5, "disagree": 0}, "on_each_pair's_order": {"agree": 8, "disagree": 0, "too_close_to_tell": 2}, "mean_difference": -0.78, "mean_absolute_difference_as_percent_of_the_mean_size": 32.5, "mean_absolute_difference_in_changes_between_members_as_percent_of_their_mean_size": 36.2}}}, {"quantity": "standard potential against the hydrogen electrode, in V, with no outer waters", "methods_and_checks": ["Single points in def2-TZVPD and SMD water, with any CCSD(T) in a local approximation (DLPNO) and near its basis limit, on B3LYP-D4's structures and vibrations of the lowest forms that a learned potential proposed, at 25 °C. Each species' form was chosen by ωB97M-V, allowing for outer waters, and so needn't be its lowest without them, or in another method. Against 76 potentials that were measured, or follow from measured constants, ωB97M-V's values with no outer waters were 0.47 V off on average (83% of their mean size), with a mean error of +0.43. The other methods' average misses were: PBE0-D3(BJ) 0.36, r²SCAN-D4 0.27, LC-ωPBE-D3(BJ) 0.44, CCSD(T) 0.29 (on 12). Between like-charged cases that differ only in the ion or the ligand, the 104 changes were off by 29% of their measured mean size, and 99% of the 83 of 0.2 V or more had the right sign. Within one oxidation state, the 46 changes were off by 18% of their measured mean size, and 100% of the 35 of 0.2 V or more had the right sign. The check of ωB97M-V, whose marks were 0.3 V, 50% and 85%, was missed."], "members": [{"member": "n = 1", "note": "[Cu(NH₃)(H₂O)₅]³⁺ + e⁻ ⇌ [Cu(NH₃)(H₂O)₄]²⁺ + H₂O. Its record lists a doubt.", "ωB97M-V": 3.52, "PBE0-D3(BJ)": 3.2, "r²SCAN-D4": 2.47, "LC-ωPBE-D3(BJ)": 3.39}, {"member": "n = 2", "note": "[Cu(NH₃)₂(H₂O)₄]³⁺ + e⁻ ⇌ [Cu(NH₃)₂(H₂O)₄]²⁺.", "ωB97M-V": 3.32, "PBE0-D3(BJ)": 2.98, "r²SCAN-D4": 2.32, "LC-ωPBE-D3(BJ)": 3.11}, {"member": "n = 3", "note": "[Cu(NH₃)₃(H₂O)₃]³⁺ + e⁻ ⇌ [Cu(NH₃)₃(H₂O)₂]²⁺ + H₂O.", "ωB97M-V": 3.01, "PBE0-D3(BJ)": 2.75, "r²SCAN-D4": 2.16, "LC-ωPBE-D3(BJ)": 2.8}, {"member": "n = 4", "note": "[Cu(NH₃)₄(H₂O)]³⁺ + H₂O + e⁻ ⇌ [Cu(NH₃)₄(H₂O)₂]²⁺.", "ωB97M-V": 2.58, "PBE0-D3(BJ)": 2.28, "r²SCAN-D4": 1.78, "LC-ωPBE-D3(BJ)": 2.28}, {"member": "n = 5", "note": "[Cu(NH₃)₅(H₂O)]³⁺ + e⁻ ⇌ [Cu(NH₃)₅]²⁺ + H₂O.", "ωB97M-V": 2.55, "PBE0-D3(BJ)": 2.21, "r²SCAN-D4": 1.6, "LC-ωPBE-D3(BJ)": 2.36}], "agreement": {"margin": 0.05, "all methods": {"on_each_member's_sign": {"agree": 5, "disagree": 0}, "on_each_pair's_order": {"agree": 9, "disagree": 1}}, "PBE0-D3(BJ) against ωB97M-V": {"on_each_member's_sign": {"agree": 5, "disagree": 0}, "on_each_pair's_order": {"agree": 9, "disagree": 0, "too_close_to_tell": 1}, "mean_difference": -0.312, "mean_absolute_difference_as_percent_of_the_mean_size": 10.4, "mean_absolute_difference_in_changes_between_members_as_percent_of_their_mean_size": 7.5}, "r²SCAN-D4 against ωB97M-V": {"on_each_member's_sign": {"agree": 5, "disagree": 0}, "on_each_pair's_order": {"agree": 9, "disagree": 0, "too_close_to_tell": 1}, "mean_difference": -0.93, "mean_absolute_difference_as_percent_of_the_mean_size": 31.0, "mean_absolute_difference_in_changes_between_members_as_percent_of_their_mean_size": 24.3}, "LC-ωPBE-D3(BJ) against ωB97M-V": {"on_each_member's_sign": {"agree": 5, "disagree": 0}, "on_each_pair's_order": {"agree": 9, "disagree": 0, "too_close_to_tell": 1}, "mean_difference": -0.208, "mean_absolute_difference_as_percent_of_the_mean_size": 6.9, "mean_absolute_difference_in_changes_between_members_as_percent_of_their_mean_size": 13.4}}}]}